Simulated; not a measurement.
{"formula": "YAc(BO3)2", "space_group": "C2/c", "property": "electric field gradients and quadrupole couplings", "method": {"name": "r²SCAN", "program": "dft", "known_error": "In our tests on 74 crystals, 83 quadrupole couplings of various elements lay typically 10% from the measured ones, and within 25% four times in five, though small ones can be far off."}, "notes": ["The gradients are for atoms at rest. Vzz is the tensor's principal value of largest size. A coupling is the size of eQVzz/h, for the isotope's tabulated quadrupole moment Q (Stone, IAEA, INDC(NDS)-0833, 2021). A site's number counts its element's sites in the structure's order.", "We haven't compared a gradient at Ac with measurement, so the known error doesn't cover it.", "The values leave out spin–orbit coupling.", "The remaining notes are on the crystal's structure and ground state.", "The gap in r²SCAN is typically 20 to 30% too narrow, by our tests."], "caution": "Some of these results are doubtful; see the notes after them.", "structure": {"cell": {"a": 8.25, "b": 9.809, "c": 6.523, "beta": 108.97}, "sites": [["Y", "4e", 0, 0.0906, 0.25], ["Ac", "4e", 0, 0.6517, 0.25], ["B", "8f", 0.2461, 0.381, 0.2276], ["O", "8f", 0.0952, 0.114, 0.6147], ["O", "8f", 0.1634, 0.2591, 0.1715], ["O", "8f", 0.1894, 0.4967, 0.1073]], "relaxed_in": "r²SCAN", "starting_structure": "a calculated one from the Alexandria database"}, "values": {"sites": {"Y": {"Vzz_1e21_V_per_m2": 6.81, "asymmetry": 0.96}, "Ac": {"Vzz_1e21_V_per_m2": 10.0, "asymmetry": 0.51}, "B": {"Vzz_1e21_V_per_m2": 2.69, "asymmetry": 0.09, "Vzz_axis": "at 87° to its shortest bond (to O)", "isotope": "11B", "quadrupole_coupling_size_MHz": 2.64, "highest_NQR_line_MHz": 1.32}, "O1": {"Vzz_1e21_V_per_m2": 4.8, "asymmetry": 0.74, "isotope": "17O", "quadrupole_coupling_size_MHz": 2.97, "highest_NQR_line_MHz": 0.82}, "O2": {"Vzz_1e21_V_per_m2": -5.47, "asymmetry": 0.66, "isotope": "17O", "quadrupole_coupling_size_MHz": 3.38, "highest_NQR_line_MHz": 0.948}, "O3": {"Vzz_1e21_V_per_m2": -4.63, "asymmetry": 0.74, "isotope": "17O", "quadrupole_coupling_size_MHz": 2.87, "highest_NQR_line_MHz": 0.791}}}, "ground_state": {"method": "r²SCAN", "program": "dft", "energy_above_hull_meV_per_atom": 27, "magnetic_order": "none"}, "notes_on_the_results": {"notes": ["Among the atoms of B, Vzz lies along 2 different directions.", "By Löwdin's projections, B's p orbital along the axis of Vzz holds 0.54 electrons, and the two across it 0.65 each on average. These counts move charge from anions to cations, so they compare only between sites with like neighbours, and to about 0.03 electron. In our tests an imbalance of under 0.2 electron followed the gradient poorly.", "Where the asymmetry is near 1, Vzz's sign and axis say little."]}, "run_times": {"this_property": ["r²SCAN single point with electric field gradients (20 atoms, 160 k-points): 14 s on 16 vCPUs (Intel Xeon).", "r²SCAN single point (20 atoms, 160 k-points): 24 s on 16 vCPUs (Intel Xeon).", "Together these used 10 vCPU-minutes."]}}